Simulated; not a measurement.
{"formula": "MgMn3Rh4", "space_group": "Pmmm", "property": "altermagnetism and spin splitting", "method": {"name": "r²SCAN", "program": "dft", "known_error": "Its classing of a given order agreed with a second analysis for all 137 antiferromagnets in our tests, so it is as sure as the calculated order and structure."}, "notes": ["These values belong to the calculated collinear order, which may well not be the real one, and another order would have others.", "The remaining notes are on the crystal's structure and ground state.", "r²SCAN can give a metal moments that are too large, or that the real one lacks, and can choose the wrong order.", "r²SCAN's large moments on Mn made several metals' volumes over 5% too large in our tests."], "values": {"is_altermagnet": false, "largest_spin_moment_within_a_sphere_μB": 3.8}, "structure": {"cell": {"a": 3.053, "b": 4.276, "c": 8.618}, "sites": [["Mg", "1a", 0, 0, 0], ["Mn", "1c", 0, 0, 0.5], ["Mn", "2r", 0, 0.5, 0.2507], ["Rh", "1f", 0.5, 0.5, 0], ["Rh", "1h", 0.5, 0.5, 0.5], ["Rh", "2s", 0.5, 0, 0.2537]], "relaxed_in": "r²SCAN", "starting_structure": "a calculated one from the Alexandria database"}, "ground_state": {"method": "r²SCAN", "program": "dft", "energy_above_hull_meV_per_atom": 0, "magnetic_order": "antiferromagnetic"}, "notes_on_the_results": {"notes": ["In the calculated order, spins are parallel out to 4.30 Å, and opposed in all of the Mn2–Mn2 pairs at 4.32 Å and in none of the Mn1–Mn1 pairs at 5.25 Å. An element's sites are numbered as they come in the structure. The real crystal's pattern can be another.", "It isn't an altermagnet, since a translation takes one spin's atoms to the other's, which makes the two spins' bands the same at every k-point. None of the orders that were searched is one."]}}